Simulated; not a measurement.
{"formula": "AuOCl", "space_group": "R-3", "property": "orbital make-up of the electronic states", "method": {"name": "r²SCAN, with Löwdin's projections of the states", "program": "our DFT code", "known_error": "In our tests on 61 crystals, our DFT code and VASP agreed within 0.05 eV on a centre and 1 point on a share nine times in ten, but another choice of orbitals often changes a share by 10 to 60% of itself, and typically moves a centre by 0.1 eV, or by 0.3 for an early metal's d and 0.7 for a metal's p."}, "notes": ["Our DFT code projects the states on free atoms' orbitals, made orthogonal by Löwdin's method, and our own script averages over energy, so counts and shares are approximate.", "A shell's centre is the mean energy of the middle 80% of its filled states, over all its element's atoms, and its marks are the means around their 10% and 90% points. Its count includes its share of the bonds, so a formally empty shell has one too.", "What a shell has below the lowest energy that is counted, as in the 2s bands of N, O and F, is left out, so its count can be short.", "Energies are from the valence-band top, and states are counted down to −12 eV. A shell may have gaps between its marks, so its centre is a mean and needn't be a level. Weight in a distant band can pull a mark far out, and the centre too.", "The shares of the highest filled and the lowest empty state are means over any states that are degenerate with them. Those within 0.3 eV can differ, since a flatter band nearby can outweigh that state.", "The rest of the states lies in shells that aren't named, such as most elements' outer s, or in no orbital, as between the atoms. Most metals' empty p shells aren't projected on, so their neighbours' counts and shares take in part of that weight.", "These states are calculated without spin–orbit coupling, which would split Au 5d.", "The remaining notes are on the crystal's structure and ground state.", "In our tests on compounds of Rh, Ir, Pd, Pt or Au with oxygen or a halogen, the gap in r²SCAN was typically 30 to 50% narrower than HSE06's, which may itself be too wide."], "values": {"filled_shells": {"Au 5d": {"electrons_per_atom": 8.8, "centre_eV": -3.45, "lower_mark_eV": -6.3, "upper_mark_eV": -0.9}, "O 2p": {"electrons_per_atom": 4.8, "centre_eV": -3.59, "lower_mark_eV": -6.9, "upper_mark_eV": -0.6}, "Cl 3p": {"electrons_per_atom": 5.4, "centre_eV": -1.49, "lower_mark_eV": -4.4, "upper_mark_eV": -0.1}}, "shares_within_0.3_eV_of_the_valence_band_top_percent": {"Cl 3p": 66, "Au 5d": 19, "O 2p": 13, "the rest": 2}, "shares_within_0.3_eV_of_the_conduction_band_bottom_percent": {"Au 5d": 43, "O 2p": 29, "Cl 3p": 19, "the rest": 9}, "shares_of_the_highest_filled_state_percent": {"Cl 3p": 57, "O 2p": 21, "Au 5d": 21, "the rest": 1}, "shares_of_the_lowest_empty_state_percent": {"Au 5d": 45, "O 2p": 28, "Cl 3p": 18, "the rest": 9}}, "structure": {"cell": {"a": 13.684, "c": 6.468}, "sites": [["Au", "18f", 0.0588, 0.4698, 0.1733], ["O", "18f", 0.0118, 0.5857, 0.1165], ["Cl", "18f", 0.0681, 0.1822, 0.8009]], "relaxed_in": "r²SCAN", "starting_structure": "a measured one from the Crystallography Open Database"}, "ground_state": {"method": "r²SCAN", "program": "our DFT code", "energy_above_hull_meV_per_atom": 0, "magnetic_order": "none"}, "run_times": {"this_property": ["Our DFT code, r²SCAN single point with density of states (18 atoms, 5×5×5 k-mesh, 10×10×10 k-mesh for the density of states): 57 s on 16 vCPUs (AMD EPYC)."]}}